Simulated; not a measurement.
{"material": "amorphous SiO₂/largely crystalline HfO₂ with an oxide layer of 50% Tc and 50% Y, at 3.6×10¹⁴ cations/cm²", "family": "thinner and thicker dipole layers between amorphous silica and largely crystalline hafnia", "design": {"dopant": "Tc", "codopant": "Y", "share": 50, "cations": 4}, "added_cations_1e14_per_cm2": {"Tc": 1.81, "Y": 1.81}, "method": "Learned potentials made this structure. NEP89 quenched the two films, and PET-MAD relaxed them, and then, with every mass set to 25 u, melted the middle of the stack at 5000 K, held it at 3200 K for 4.5 ps, cooled it to 1400 K in 9 ps and then to 100 K, and relaxed it. r²SCAN at 500 eV (PAW, Γ point, dipole correction) then relaxed it for up to 12 steps, towards 0.12 eV/Å. Atoms tagged 0 stayed where the potentials put them, and those tagged 2 moved as one body. The undoped stacks' and crystalline oxides' values were calculated beforehand in the DFT code, with the same PAW files. A threshold shift is the vacuum step of a blank, which is the same stack with a layer of HfO₂, less this stack's. In trials with Tc alone, at eight cations a cell, no chain of bonds joined the silica to the hafnia in 8 of 11 cells. The shift of such a cell is that of two separate faces with the oxide between them, and not of a bonded gate stack. The blank's layer has as many cations as this one. What HSE06 adds to the blank is taken from a blank with eight. No cell was tested for whether bonds still join the silica to the hafnia.", "check_against_measurements": "At this dose the method failed its check. With La, Al and Y, mean shifts from the blank were 0.165 V off, where predicting no shift gives 0.166, though the three came out in the measured order. From the stack with no layer, which wasn't the check's zero, they were 0.05 V off. The measured values were interpolated or scaled from other doses, and the other elements and quantities are unchecked at this one. No measured shift was compared for Tc. Measured with Y alone, in other stacks: −0.14 V for 0.1 nm of its oxide, and −0.22 V for 0.7 nm (Zheng et al., IEEE Transactions on Electron Devices, 2022).", "limits": "There is no silicon channel, gate metal or fixed charge, and the layer was put at the interface by hand. The potentials have no explicit long-range electrostatics. PET-MAD's energies favour large dipoles more than r²SCAN's do, so it probably exaggerates differences between layers. The slab's free faces can set its gap. The melt's height is fixed by an assumed volume for each oxide, which the added thickness mostly repeats.", "note": "This is one small glass. Its step scatters from glass to glass by 0.6 to 1.2 V, depending on the layer, so only the mean of many is a prediction. A state's shares are as the DFT code divides it among the atoms, and another division would give other shares.", "zero_of_the_shifts": "The blank only adds HfO₂ to HfO₂, which should shift nothing, yet its vacuum step lies 0.21 ± 0.05 V from that of the stack with no layer, for an unknown cause. So the zero of these shifts is unsure by about that much, and those from the blank were mostly more negative than the measured ones.", "threshold_shift_of_all_cells_V": {"mean": -0.266, "standard_error": 0.083, "cells": 114, "mean_from_the_stack_with_no_layer": -0.044}, "r2SCAN": {"vacuum_step_hafnia_less_silica_eV": -1.486, "slab_gap_eV": 1.216, "highest_filled_state_shares": {"Si": 0.0, "O": 0.94, "Hf": 0.06, "Tc": 0.0, "Y": 0.0}, "lowest_empty_state_shares": {"Si": 0.0, "O": 0.5, "Hf": 0.01, "Tc": 0.48, "Y": 0.01}, "threshold_shift_V": -0.227, "largest_force_left_eV_per_angstrom": 0.097, "dopants": {"Tc": {"effective_coordination_number": 3.94, "oxygen_bond_angstrom": 1.717, "share_of_its_oxygens_on_Si": 0.0, "share_of_its_oxygens_on_Hf": 0.25}, "Y": {"effective_coordination_number": 4.88, "oxygen_bond_angstrom": 2.226, "share_of_its_oxygens_on_Si": 0.1, "share_of_its_oxygens_on_Hf": 0.6}}, "Si_O_Si_bridges": 46, "oxygens_on_one_Si": 4, "O_O_bonds": 0}, "structure_from_the_learned_potentials": {"cell_angstrom": [10.5, 10.5, 29.0], "elements": "Si O Si O O O O Si Si Si O Si Si O O O O O Si O O O Si Si O O Si O O Si Si O Si O O O O O Si O O Si O O O O O Si Si O O O O Si Si O O O O O O Si Si O O O O Si O Si O O O Hf Hf O Hf Hf O Hf Hf O O O O O O O O O Hf Hf Hf O O O O O O O Hf Hf Hf Hf O O O O Hf O O O Hf O O Hf O O O O O Hf O O O O O Hf O O O O Hf O Hf Hf Hf Hf O O O O O Hf O Tc O O O O O O Y Y O O O Tc", "tags": "11111001000011011001110101010110000100111000010100101100000111001011101122211121121121111122211112121112121211111212221211212212111211111211122111111111111111", "positions_angstrom": [[6.306, 6.997, 9.558], [0.591, 0.879, 12.258], [1.725, 4.348, 10.63], [3.354, 1.175, 12.241], [7.219, 0.374, 9.855], [4.228, 0.771, 6.042], [3.615, 0.023, 8.396], [9.987, 6.081, 10.064], [8.544, 1.323, 6.158], [1.654, 8.799, 6.662], [7.317, 7.693, 6.139], [6.32, 3.353, 6.194], [8.393, 3.684, 10.798], [7.242, 2.986, 9.955], [10.498, 6.438, 8.583], [6.849, 6.502, 10.998], [8.918, 4.9, 9.894], [3.289, 8.769, 6.493], [4.272, 9.977, 7.011], [6.376, 8.591, 9.572], [2.123, 2.749, 14.976], [9.336, 7.348, 10.816], [1.027, 1.058, 5.873], [5.829, 2.958, 9.242], [3.034, 5.487, 8.059], [4.835, 2.037, 10.16], [7.544, 6.204, 6.781], [7.477, 3.384, 17.519], [8.376, 9.32, 8.022], [4.879, 1.296, 11.622], [7.211, 1.569, 13.54], [3.107, 3.1, 7.168], [0.102, 6.146, 7.003], [7.594, 2.522, 5.609], [7.888, 10.376, 5.742], [9.636, 2.644, 10.918], [9.104, 5.886, 6.474], [1.35, 9.315, 8.204], [1.923, 1.508, 11.543], [9.65, 0.176, 10.137], [0.666, 5.496, 11.015], [2.081, 4.222, 7.703], [1.308, 1.248, 7.478], [0.946, 4.78, 6.696], [2.177, 1.953, 5.095], [1.789, 3.111, 11.636], [8.712, 1.345, 7.802], [6.615, 9.652, 10.741], [7.343, 9.203, 6.742], [6.665, 4.953, 6.201], [5.916, 2.055, 12.618], [1.139, 9.95, 5.615], [5.308, 10.24, 11.462], [3.99, 5.461, 9.354], [8.544, 0.18, 8.926], [5.803, 9.532, 7.134], [6.145, 2.661, 7.672], [0.892, 7.412, 6.353], [7.179, 6.339, 8.36], [7.846, 4.077, 12.243], [1.441, 3.768, 9.128], [9.649, 1.133, 11.493], [2.012, 0.276, 8.59], [4.918, 3.121, 5.357], [3.164, 5.091, 10.683], [10.025, 1.533, 5.513], [1.878, 0.9, 10.048], [8.023, 7.339, 11.799], [5.191, 4.423, 9.199], [3.613, 2.255, 5.868], [4.703, 6.873, 9.432], [7.532, 8.901, 11.865], [2.121, 9.623, 22.056], [9.127, 7.951, 23.187], [0.388, 5.515, 21.578], [0.403, 3.648, 20.65], [9.136, 2.659, 21.033], [3.703, 5.807, 17.577], [9.136, 4.525, 22.084], [5.738, 2.353, 17.052], [5.698, 7.702, 19.399], [7.377, 6.706, 23.314], [8.026, 8.393, 15.96], [7.432, 1.078, 20.728], [5.625, 1.559, 22.761], [5.53, 6.875, 17.479], [7.314, 8.766, 19.752], [2.58, 7.398, 17.511], [3.916, 3.577, 20.575], [5.547, 1.7, 18.946], [3.868, 0.224, 22.594], [7.369, 0.223, 22.605], [5.624, 7.96, 23.18], [3.82, 8.786, 19.672], [5.115, 4.284, 17.09], [10.446, 8.576, 17.151], [1.84, 2.363, 18.976], [3.879, 9.146, 23.897], [9.589, 2.603, 18.869], [9.127, 1.555, 22.777], [0.569, 0.508, 18.775], [1.171, 4.353, 15.305], [4.003, 0.11, 18.787], [3.887, 5.518, 21.577], [3.848, 6.081, 19.54], [2.126, 1.559, 22.759], [6.888, 5.925, 19.531], [2.116, 7.052, 21.38], [6.975, 5.332, 17.51], [3.759, 0.992, 20.684], [8.918, 6.412, 17.872], [2.326, 10.464, 17.824], [2.179, 2.632, 21.032], [5.638, 4.532, 22.074], [1.882, 9.025, 14.905], [0.366, 0.221, 22.604], [5.618, 7.051, 21.374], [3.877, 6.704, 23.317], [6.627, 0.292, 14.315], [0.373, 9.141, 23.905], [10.224, 3.809, 16.68], [7.296, 0.03, 18.986], [7.366, 9.144, 23.905], [9.112, 0.227, 18.344], [2.136, 4.529, 22.075], [0.378, 6.7, 23.323], [7.384, 3.561, 20.597], [7.392, 5.516, 21.576], [0.35, 1.137, 20.777], [8.296, 6.656, 13.205], [2.838, 7.662, 12.748], [5.626, 9.624, 22.045], [8.999, 2.046, 16.986], [0.827, 5.845, 19.488], [8.413, 4.789, 13.985], [0.668, 4.0, 18.521], [5.65, 2.656, 21.01], [2.123, 7.955, 23.185], [7.725, 2.695, 14.652], [2.137, 4.58, 17.242], [0.794, 9.209, 19.574], [9.13, 7.048, 21.379], [9.121, 9.619, 22.059], [1.993, 7.724, 19.4], [10.295, 4.362, 13.933], [2.911, 7.726, 14.409], [4.505, 8.224, 14.867], [4.397, 0.937, 16.522], [0.275, 1.131, 16.684], [10.316, 6.589, 15.398], [7.212, 0.89, 16.92], [2.582, 6.08, 14.99], [2.205, 0.798, 15.743], [6.109, 9.579, 15.842], [5.625, 9.575, 18.087], [7.635, 5.574, 15.691], [8.43, 1.039, 12.556], [9.371, 7.443, 16.542]]}, "structure_after_r2SCAN": {"cell_angstrom": [10.5, 10.5, 29.0], "elements": "Si O Si O O O O Si Si Si O Si Si O O O O O Si O O O Si Si O O Si O O Si Si O Si O O O O O Si O O Si O O O O O Si Si O O O O Si Si O O O O O O Si Si O O O O Si O Si O O O Hf Hf O Hf Hf O Hf Hf O O O O O O O O O Hf Hf Hf O O O O O O O Hf Hf Hf Hf O O O O Hf O O O Hf O O Hf O O O O O Hf O O O O O Hf O O O O Hf O Hf Hf Hf Hf O O O O O Hf O Tc O O O O O O Y Y O O O Tc", "tags": "11111001000011011001110101010110000100111000010100101100000111001011101122211121121121111122211112121112121211111212221211212212111211111211122111111111111111", "positions_angstrom": [[6.288, 6.999, 9.536], [0.623, 0.85, 12.252], [1.737, 4.339, 10.622], [3.374, 1.172, 12.234], [7.221, 0.376, 9.852], [4.228, 0.771, 6.042], [3.615, 0.023, 8.396], [10.002, 6.078, 10.066], [8.544, 1.323, 6.158], [1.654, 8.799, 6.662], [7.317, 7.693, 6.139], [6.32, 3.353, 6.194], [8.385, 3.667, 10.834], [7.265, 2.98, 9.944], [10.498, 6.438, 8.583], [6.842, 6.505, 10.972], [8.929, 4.895, 9.957], [3.289, 8.769, 6.493], [4.272, 9.977, 7.011], [6.362, 8.59, 9.528], [1.89, 2.495, 14.882], [9.352, 7.356, 10.797], [1.027, 1.058, 5.873], [5.847, 2.966, 9.24], [3.034, 5.487, 8.059], [4.859, 2.052, 10.174], [7.544, 6.204, 6.781], [7.05, 3.161, 17.317], [8.376, 9.32, 8.022], [4.892, 1.268, 11.608], [7.238, 1.338, 13.511], [3.107, 3.1, 7.168], [0.102, 6.146, 7.003], [7.594, 2.522, 5.609], [7.888, 10.376, 5.742], [9.622, 2.622, 10.969], [9.104, 5.886, 6.474], [1.35, 9.315, 8.204], [1.944, 1.508, 11.539], [9.674, 0.168, 10.11], [0.696, 5.506, 11.002], [2.081, 4.222, 7.703], [1.308, 1.248, 7.478], [0.946, 4.78, 6.696], [2.177, 1.953, 5.095], [1.795, 3.107, 11.637], [8.712, 1.345, 7.802], [6.599, 9.639, 10.699], [7.343, 9.203, 6.742], [6.665, 4.953, 6.201], [5.964, 1.943, 12.632], [1.139, 9.95, 5.615], [5.274, 10.206, 11.402], [3.998, 5.453, 9.346], [8.544, 0.18, 8.926], [5.803, 9.532, 7.134], [6.145, 2.661, 7.672], [0.892, 7.412, 6.353], [7.179, 6.339, 8.36], [7.769, 4.047, 12.263], [1.441, 3.762, 9.125], [9.68, 1.093, 11.479], [2.012, 0.276, 8.59], [4.918, 3.121, 5.357], [3.185, 5.057, 10.675], [10.025, 1.533, 5.513], [1.886, 0.919, 10.042], [8.02, 7.347, 11.743], [5.215, 4.434, 9.198], [3.613, 2.255, 5.868], [4.687, 6.876, 9.433], [7.523, 8.897, 11.812], [1.691, 9.366, 21.88], [8.697, 7.695, 23.01], [-0.042, 5.258, 21.402], [-0.035, 3.4, 20.47], [8.712, 2.392, 20.841], [3.309, 5.602, 17.418], [8.706, 4.268, 21.907], [5.285, 2.131, 16.976], [5.289, 7.472, 19.236], [6.948, 6.45, 23.138], [7.599, 8.157, 15.939], [7.025, 0.827, 20.552], [5.195, 1.302, 22.584], [5.125, 6.652, 17.314], [6.894, 8.53, 19.624], [2.178, 7.187, 17.35], [3.488, 3.32, 20.414], [5.093, 1.46, 18.827], [3.438, -0.033, 22.417], [6.939, -0.034, 22.429], [5.194, 7.703, 23.004], [3.401, 8.535, 19.522], [4.695, 4.066, 16.94], [10.084, 8.235, 16.989], [1.409, 2.14, 18.8], [3.45, 8.889, 23.72], [9.174, 2.314, 18.654], [8.698, 1.298, 22.6], [0.117, 0.294, 18.573], [0.93, 4.091, 15.188], [3.582, -0.166, 18.648], [3.458, 5.261, 21.4], [3.421, 5.84, 19.373], [1.696, 1.302, 22.582], [6.463, 5.678, 19.354], [1.686, 6.796, 21.203], [6.554, 5.103, 17.345], [3.309, 0.729, 20.515], [8.514, 6.125, 17.766], [1.931, 10.275, 17.641], [1.742, 2.379, 20.861], [5.208, 4.275, 21.897], [1.553, 8.761, 14.686], [-0.063, -0.036, 22.427], [5.188, 6.795, 21.198], [3.447, 6.448, 23.141], [6.624, 0.023, 14.186], [-0.057, 8.884, 23.729], [9.863, 3.581, 16.462], [6.924, -0.223, 18.818], [6.937, 8.888, 23.729], [8.711, -0.128, 18.123], [1.707, 4.272, 21.899], [-0.052, 6.444, 23.147], [6.955, 3.308, 20.416], [6.962, 5.259, 21.4], [-0.08, 0.889, 20.598], [8.296, 6.668, 13.152], [2.573, 7.385, 12.582], [5.196, 9.368, 21.868], [8.581, 1.846, 16.65], [0.383, 5.609, 19.319], [8.39, 4.84, 13.937], [0.228, 3.755, 18.352], [5.224, 2.411, 20.855], [1.694, 7.698, 23.009], [7.826, 2.368, 14.667], [1.744, 4.364, 17.14], [0.403, 8.996, 19.38], [8.7, 6.792, 21.202], [8.691, 9.362, 21.883], [1.552, 7.474, 19.232], [10.215, 4.21, 13.696], [2.618, 7.484, 14.237], [4.2, 7.998, 14.691], [4.053, 0.667, 16.287], [-0.134, 0.897, 16.468], [9.86, 6.23, 15.28], [6.769, 0.697, 16.794], [2.319, 5.85, 14.871], [1.801, 0.523, 15.566], [5.737, 9.465, 15.686], [5.227, 9.336, 17.936], [7.301, 5.411, 15.556], [8.471, 0.893, 12.524], [8.939, 7.155, 16.43]]}, "run_times": ["melt and quench of 2 cells with the learned potential PET-MAD, 64 runs (158 atoms): 2,080 to 5,128 s each on 4 vCPUs (AMD EPYC, Intel Xeon).", "r²SCAN relaxation, 128 runs (158 atoms): 125 to 677 s each on 16 vCPUs (AMD EPYC, Intel Xeon).", "HSE06 single point, 3 runs (158 atoms): 720 to 1,061 s each on 16 vCPUs (AMD EPYC)."]}